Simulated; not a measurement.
{"formula": "KCr2O4", "space_group": "P2/m", "property": "orbital make-up of the electronic states", "method": {"name": "r²SCAN+U (U = 1 eV on Cr), with Löwdin's projections of the states", "program": "our DFT code", "known_error": "In our tests on eleven compounds of Cr to Ni, VASP's U, which acts on other orbitals than our DFT code's, gave the d states 1 to 9 points more of the valence edge, in one made the lowest empty state another band's, and moved the d states' centre up by up to 0.4 eV and the anion's p down by up to 0.6 in the five where those were compared, while another choice of orbitals often changes a share by 10 to 60% of itself."}, "notes": ["Our DFT code projects the states on free atoms' orbitals, made orthogonal by Löwdin's method, and our own script averages over energy, so counts and shares are approximate.", "A shell's centre is the mean energy of the middle 80% of its filled states, over all its element's atoms, and its marks are the means around their 10% and 90% points. Its count includes its share of the bonds, so a formally empty shell has one too.", "What a shell has below the lowest energy that is counted, as in the 2s bands of N, O and F, is left out, so its count can be short.", "Energies are from the Fermi level, and states are counted down to −12 eV, or −17 for K 3p. A shell may have gaps between its marks, so its centre is a mean and needn't be a level. Weight in a distant band can pull a mark far out, and the centre too.", "The U lowers the filled states of the shell that it acts on and raises the empty ones, so these figures depend on its size.", "Densities of states are of both spins, and are converged to about 5%, except beside narrow peaks and in dips. Those at the Fermi level are averaged over about 0.1 eV, so beside a steep edge they take in its tail.", "The empty d shell of K isn't projected on, though those of Ca, Sr and Ba are. So the other atoms' figures take in part of that weight, and can read up to about a fifth higher than they would beside one of those three.", "The rest of the states lies in shells that aren't named, such as most elements' outer s, or in no orbital, as between the atoms. Most metals' empty p shells aren't projected on, so their neighbours' counts and shares take in part of that weight.", "The remaining notes are on the crystal's structure and ground state.", "r²SCAN+U can choose the wrong magnetic order, or give one to a crystal that really has none."], "caution": "The crystal's structure or ground state is in some doubt; see the notes after the results.", "structure": {"cell": {"a": 5.015, "b": 2.965, "c": 6.444, "beta": 105.6}, "sites": [["K", "1a", 0, 0, 0], ["Cr", "1f", 0, 0.5, 0.5], ["Cr", "1g", 0.5, 0, 0.5], ["O", "2m", 0.2191, 0, 0.6562], ["O", "2n", 0.2785, 0.5, 0.3395]], "relaxed_in": "r²SCAN+U (U = 1 eV on Cr)", "starting_structure": "a guess, made by putting other elements into another crystal's structure, and relaxing or resizing it with learned potentials"}, "values": {"filled_shells": {"K 3p": {"electrons_per_atom": 5.9, "centre_eV": -13.01, "lower_mark_eV": -13.7, "upper_mark_eV": -12.7}, "Cr 3d": {"electrons_per_atom": 4.0, "centre_eV": -2.7, "lower_mark_eV": -5.4, "upper_mark_eV": -0.3}, "O 2p": {"electrons_per_atom": 5.0, "centre_eV": -3.41, "lower_mark_eV": -5.2, "upper_mark_eV": -1.3}}, "states_at_the_fermi_level_per_eV_per_atom": 0.41, "mean_states_per_eV_per_atom_in_ranges_from_the_fermi_level": {"−1.5 to 0 eV": 0.52, "−0.3 to 0 eV": 0.6, "0 to 0.3 eV": 0.21, "0 to 1.5 eV": 0.097}, "shares_at_the_fermi_level_percent": {"Cr 3d": 57, "O 2p": 39, "the rest": 5}, "states_at_the_fermi_level_per_eV_per_atom_of_its_element": {"Cr 3d": 0.81, "O 2p": 0.28}}, "ground_state": {"method": "r²SCAN+U", "program": "our DFT code", "energy_above_hull_meV_per_atom": 77, "magnetic_order": "ferromagnetic", "kind_of_order_is_decided_in_this_method": false}, "notes_on_the_results": {"notes": ["Within 1.5 eV of the Fermi level the density of states, per eV and atom and averaged over about 0.1 eV, is highest (0.98) at −0.85 eV. It stays above half of that from −1.03 to −0.03 eV. Within 1.5 eV of the Fermi level it is lowest (0.000) at the upper end of that range.", "The remaining notes are on the crystal's structure and ground state.", "The crystal's relaxation began in space group P-1 with 7 atoms in the primitive cell, and ended within 0.03 Å of the higher symmetry of space group P2/m.", "Learned potentials relaxed some other structures of this formula and put them higher, and DFT didn't calculate them, so one may still be lower.", "The magnetic order is undecided, since the lowest states are too close to rank with confidence.", "The electrons with a U may settle in several states, and this is the lowest that a search found in this cell.", "The crystal comes out as a metal with its U, which suits insulators: a U favours moments, and an order of charges or orbitals that would open a gap can be missed."]}, "run_times": {"this_property": ["Our DFT code, r²SCAN+U single point with density of states (7 atoms, 576 k-points, 3,388-point k-mesh for the density of states, spin-polarised): 51 s on 16 vCPUs (Intel Xeon)."]}}